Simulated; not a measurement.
{"formula": "V2Pd4Cu3", "space_group": "C2/m", "property": "magnetic ground state among collinear orders", "method": {"name": "r²SCAN", "program": "dft", "known_error": "On metals of V to Ni other than oxides and halides in our tests, it told rightly whether a magnet has a net moment or is an antiferromagnet in 82 of 96, made strong magnets' net moments 14% too large on average, and gave moments to 13 of 22 that have no magnetic order. Its competing phases and elements may have used any of our builds. Put on one zero, their energies agreed within 0.13 meV per atom in nine of ten, but about one magnetic run in fifty ended in another state."}, "notes": ["The moments are spins alone, and a site's is that within a sphere whose radius is about 0.4 of its atom's shortest bond.", "Plain r²SCAN's moments in the antiferromagnetic metals that we tested were about right where the measured ones are large, but 1 to 2 μB too high where those are about 2 μB or less. Plain r²SCAN also gives moments, small or large, to many metals that have no magnetic order."], "caution": "Some of these results are doubtful; see the notes after them.", "structure": {"cell": {"a": 8.398, "b": 3.78, "c": 8.045, "beta": 107.07}, "sites": [["V", "4i", 0.3285, 0, 0.7752], ["Pd", "4i", 0.0097, 0, 0.3347], ["Pd", "4i", 0.3355, 0, 0.1114], ["Cu", "2a", 0, 0, 0], ["Cu", "4i", 0.335, 0, 0.4489]], "relaxed_in": "r²SCAN", "starting_structure": "a calculated one from the Alexandria database"}, "values": {"magnetic_order": "antiferromagnetic", "kind_of_order_is_decided_in_this_method": true, "net_moment_μB_per_formula_unit": 0.0, "site_moments_μB": {"V": [1.75, -1.75]}, "list_of_orders": [{"order": "spins opposed in all of the V–V pairs at 3.78 Å, all at 3.90 Å, none at 5.89 Å and none at 5.96 Å", "energy_meV_per_magnetic_atom": -126}, {"order": "the ground state's order (spins opposed in all of the V–V pairs at 3.78 Å, all at 3.90 Å, all at 5.89 Å and none at 5.96 Å)", "energy_meV_per_magnetic_atom": -124}, {"order": "spins opposed in all of the V–V pairs at 3.78 Å, all at 3.90 Å, none at 5.89 Å and all at 5.96 Å", "energy_meV_per_magnetic_atom": -122}, {"order": "spins opposed in all of the V–V pairs at 3.78 Å, all at 3.90 Å, all at 5.89 Å and all at 5.96 Å", "energy_meV_per_magnetic_atom": -122}, {"order": "parallel spins (1.1 μB on V)", "energy_meV_per_magnetic_atom": 0}]}, "ground_state": {"method": "r²SCAN", "program": "dft", "energy_above_hull_meV_per_atom": 30}, "notes_on_the_results": {"notes": ["By their coarse meshes of k-points, the list's energies can be several meV off.", "Spins are opposed in all of the V–V pairs at 3.78 Å and in all at 3.91 Å. The spins form (110) layers 1.2 to 2.2 Å apart, two up and two down.", "This is the lowest state found from 16 collinear starts. The list's distances and energies, per V, are from rougher runs with fewer k-points, on the structure relaxed from parallel spins. With the two compared states relaxed and with the full k-points, this state lies 132 meV per V below parallel spins. The order that is lowest in the list ends 0.9 meV per V above this one. The list leaves out further states, from −98 up.", "In its magnetic order, a distortion strains the crystal by up to 0.2% and shifts atoms by up to 0.01 Å, which is averaged out in the structure that is given."]}}